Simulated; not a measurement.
{"formula": "Au3GaSn2", "space_group": "I4/mmm", "property": "orbital make-up of the electronic states", "method": {"name": "r²SCAN, with Löwdin's projections of the states", "program": "our DFT code", "known_error": "In our tests on 61 crystals, our DFT code and VASP agreed within 0.05 eV on a centre and 1 point on a share nine times in ten, but another choice of orbitals often changes a share by 10 to 60% of itself, and typically moves a centre by 0.1 eV, or by 0.3 for an early metal's d and 0.7 for a metal's p."}, "notes": ["Our DFT code projects the states on free atoms' orbitals, made orthogonal by Löwdin's method, and our own script averages over energy, so counts and shares are approximate.", "A shell's centre is the mean energy of the middle 80% of its filled states, over all its element's atoms, and its marks are the means around their 10% and 90% points. Its count includes its share of the bonds, so a formally empty shell has one too.", "Energies are from the Fermi level, and states are counted down to −12 eV, or −17 for Ga 4s, Ga 4p, Sn 5s and Sn 5p. A shell may have gaps between its marks, so its centre is a mean and needn't be a level. Weight in a distant band can pull a mark far out, and the centre too.", "Densities of states are of both spins, and are converged to about 5%, except beside narrow peaks and in dips. Those at the Fermi level are averaged over about 0.1 eV, so beside a steep edge they take in its tail.", "The rest of the states lies in shells that aren't named, such as most elements' outer s, or in no orbital, as between the atoms. Most metals' empty p shells aren't projected on, so their neighbours' counts and shares take in part of that weight.", "These states are calculated without spin–orbit coupling, which would split Au 5d and Sn 5p."], "structure": {"cell": {"a": 3.986, "c": 16.531}, "sites": [["Au", "2a", 0, 0, 0], ["Au", "4e", 0, 0, 0.3421], ["Ga", "2b", 0, 0, 0.5], ["Sn", "4e", 0, 0, 0.1689]], "relaxed_in": "r²SCAN", "starting_structure": "a calculated one from the Alexandria database"}, "values": {"filled_shells": {"Au 5d": {"electrons_per_atom": 9.6, "centre_eV": -4.9, "lower_mark_eV": -6.0, "upper_mark_eV": -3.7}, "Ga 4s": {"electrons_per_atom": 1.6, "centre_eV": -5.78, "lower_mark_eV": -8.3, "upper_mark_eV": -1.1}, "Ga 4p": {"electrons_per_atom": 1.9, "centre_eV": -3.75, "lower_mark_eV": -7.4, "upper_mark_eV": -0.5}, "Sn 5s": {"electrons_per_atom": 1.7, "centre_eV": -7.04, "lower_mark_eV": -9.7, "upper_mark_eV": -1.6}, "Sn 5p": {"electrons_per_atom": 2.5, "centre_eV": -3.6, "lower_mark_eV": -7.0, "upper_mark_eV": -0.5}}, "states_at_the_fermi_level_per_eV_per_atom": 0.38, "mean_states_per_eV_per_atom_in_ranges_from_the_fermi_level": {"−1.5 to 0 eV": 0.36, "−0.3 to 0 eV": 0.39, "0 to 0.3 eV": 0.41, "0 to 1.5 eV": 0.42}, "shares_at_the_fermi_level_percent": {"Sn 5p": 47, "Ga 4p": 18, "Au 5d": 11, "Sn 5s": 7, "Ga 4s": 5, "the rest": 13}, "states_at_the_fermi_level_per_eV_per_atom_of_its_element": {"Au 5d": 0.082, "Ga 4s": 0.11, "Ga 4p": 0.4, "Sn 5s": 0.079, "Sn 5p": 0.53}}, "ground_state": {"method": "r²SCAN", "program": "our DFT code", "energy_above_hull_meV_per_atom": 85, "magnetic_order": "none"}, "notes_on_the_results": {"notes": ["Within 1.5 eV of the Fermi level the density of states, per eV and atom and averaged over about 0.1 eV, is highest (0.44) at +0.40 eV. Within 1.5 eV of the Fermi level it is lowest (0.34) at −1.25 eV."]}, "run_times": {"this_property": ["Our DFT code, r²SCAN single point with density of states (6 atoms, 9×9×9 k-mesh, 17×17×17 k-mesh for the density of states): 12 s on 16 vCPUs (AMD EPYC)."]}}